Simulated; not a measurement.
{"formula": "NiAu14Sn", "space_group": "Amm2", "property": "Bader charges", "method": {"name": "r²SCAN, with Bader's analysis of the density", "program": "our DFT code", "known_error": "In our tests on over 100 crystals, our DFT code's and VASP's mean charges of an element differed by 0.01 e in the median, and by about 0.3 e at most, in perchlorates, where our DFT code's match a calculation with all the electrons."}, "notes": ["Sites are numbered by element in the order of the structure's list, and are given only where an element's atoms differ by 0.05 e or more.", "A Bader charge is not an oxidation state: in a salt it's usually smaller, and in an alloy it also counts how the atoms share the space.", "Our own script averages the atoms' charges, and gives any maximum of the density on a bond between two like atoms of a non-metal or metalloid to those atoms.", "Electrons between the atoms, as in an electride, count as an atom's unless the density has a maximum there.", "The values leave out spin–orbit coupling."], "values": {"mean_charges_e": {"Ni": 0.27, "Au": -0.08, "Sn": 0.86}, "charges_of_unlike_sites_e": {"Au1": -0.03, "Au2": -0.02, "Au3": -0.04, "Au4": -0.04, "Au5": -0.21, "Au6": -0.01, "Au7": -0.12}, "mean_basin_volumes_Å3": {"Ni": 12.4, "Au": 17.8, "Sn": 16.2}}, "structure": {"cell": {"a": 9.596, "b": 5.75, "c": 10.092}, "sites": [["Ni", "2a", 0, 0, 0], ["Au", "2b", 0.5, 0, 0.1601], ["Au", "2b", 0.5, 0, 0.6615], ["Au", "4c", 0.244, 0, 0.832], ["Au", "4c", 0.2552, 0, 0.3282], ["Au", "4d", 0, 0.2472, 0.2509], ["Au", "4e", 0.5, 0.2486, 0.9124], ["Au", "8f", 0.2436, 0.2464, 0.0784], ["Sn", "2a", 0, 0, 0.4989]], "relaxed_in": "r²SCAN", "starting_structure": "a calculated one from the Alexandria database"}, "ground_state": {"method": "r²SCAN", "program": "our DFT code", "energy_above_hull_meV_per_atom": 55, "magnetic_order": "none"}, "run_times": {"this_property": ["Our DFT code, r²SCAN single point with Bader charges (16 atoms, 768 k-points): 1.8 min on 16 vCPUs (Intel Xeon)."]}}